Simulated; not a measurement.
{"formula": "Cs3La2PuSe6", "space_group": "C2/m", "property": "refractive index and optical absorption", "method": {"name": "r²SCAN+rVV10 by independent particles, moved to HSE06's gap, without excitons, local fields, phonons or spin–orbit coupling", "program": "dft", "known_error": "We have no test on magnets, and in our tests on 54 other crystals with direct gaps over 1.2 eV, it missed the refractive index measured below the gap by 3% on average."}, "notes": ["Spin–orbit coupling, which is left out, splits a partly filled f shell, and may change the gap and this spectrum markedly.", "The onsets share the error of HSE06's gap. We have no test on such magnets, and in our tests on four magnetic dioxides of actinides HSE06 missed the measured gap by 0.3 eV on average.", "Coordinates of k are in the reciprocal axes of the conventional cell.", "The remaining notes are on the crystal's structure and ground state.", "A partly filled 5f shell has several states in r²SCAN, and a calculation can end in one that is up to 0.1 eV per atom above the lowest, with another gap and another ranking of the magnetic orders.", "r²SCAN puts the filled 5f levels of plutonium too high and the empty ones too low, so the real gap may be much wider than r²SCAN's.", "With spin–orbit coupling a gap in r²SCAN+rVV10 is usually too narrow, so it needn't be nearer the real one than the gap without.", "r²SCAN+rVV10 can choose the wrong magnetic order, or give one to a crystal that really has none."], "caution": "Some of these results are doubtful; see the notes after them.", "structure": {"cell": {"a": 7.661, "b": 13.225, "c": 8.689, "beta": 107.09}, "sites": [["Cs", "2a", 0, 0, 0], ["Cs", "4g", 0, 0.3315, 0], ["La", "4h", 0, 0.1665, 0.5], ["Pu", "2d", 0, 0.5, 0.5], ["Se", "4i", 0.2372, 0, 0.6923], ["Se", "8j", 0.2272, 0.3368, 0.6912]], "relaxed_in": "r²SCAN+rVV10", "starting_structure": "a calculated one from the Alexandria database"}, "values": {"refractive_index_at_long_wavelengths": 2.12, "electronic_permittivity": 4.49, "refractive_index_at_589_nm": 2.2, "refractive_index_at_589_nm_by_polarisation": {"nearly perpendicular to the ab plane": 2.12, "along b": 2.24, "at 3° from a": 2.24}, "birefringence_at_long_wavelengths": 0.095, "birefringence_at_589_nm": 0.119, "abbe_number": null, "onset_of_direct_absorption_at_1_per_μm_eV": 3.02, "onset_above_band_gap_eV": 0.67, "onset_of_direct_absorption_at_10_per_μm_eV": 4.07, "direct_absorption_at_589_nm_per_μm": 0, "efficiency_of_an_ideal_solar_cell_0.5_μm_thick_by_direct_absorption_percent": 2.8}, "ground_state": {"method": "r²SCAN+rVV10", "program": "dft", "energy_above_hull_meV_per_atom": 3, "magnetic_order": "ferromagnetic", "kind_of_order_is_decided_in_this_method": false}, "notes_on_the_results": {"notes": ["Every transition is moved up by 1.76 eV, which makes the least direct gap 2.75 eV, as in HSE06. The band gap in HSE06 is 2.35 eV, and without phonons nothing is absorbed between the two.", "The transition across r²SCAN+rVV10's least direct gap, at a point near k = (0, 0.76, 0), is forbidden or nearly so: its Kane energy 2|p|²/m is under 0.01 eV. The first transition at that point whose mean Kane energy is 1 eV or more lies 2.05 eV higher.", "Some polarisation reaches 1 per μm at 2.92 eV, but from 3.08 to 3.31 eV none does, and only at 3.43 eV do they all. The first polarisation lies at 3° from a and the last at 7° from c, 69° apart. In between, the strongest absorption falls back to 0.34 per μm, at 3.16 eV.", "Up to 10 eV, the mean ε₂, smoothed by 0.1 eV, has peaks of 5.7 at 6.0 eV and 7.7 at 8.5 eV.", "The mean index rises by 0.0671 from 656 to 486 nm, for an Abbe number of 17.9, which doesn't count, since with phonons the crystal would absorb some of that light across its indirect gap.", "Sunlight (AM1.5G) offers 8.2 mA/cm² above the band gap of 2.35 eV, of which a film 500 nm thick on a mirror, with no reflection at its front, absorbs 1.5 by direct transitions. With only the radiative loss of a perfect absorber with that gap, a film's efficiency would be 2.8%. With so indirect a gap a real film also absorbs with a phonon's help, as silicon does, and could be far more efficient. That is as uncertain as the absorption near the edge.", "The shift exceeds the gap that it corrects, so the strength of the absorption near the edge is uncertain. Where that absorption is strong, the index is uncertain too, even at long wavelengths. In a magnet one shift for all transitions is crude, and those within an ion's own shell, which colour many such crystals, are missing. With Pu, spin–orbit coupling could lower the edge by anything from almost nothing to about 1.2 eV, and no value from this spectrum is corrected for that. If p, d or f levels of Pu form a band edge, spin–orbit coupling mixes them, which can brighten a weak or forbidden transition, though not one that parity forbids, and can shrink the spread between polarisations. r²SCAN+rVV10 misplaces the f levels of La and Pu, so the transitions from or to them are unreliable.", "A weaker band lies below the main absorption, and the onset at 1 per μm may be either's.", "The remaining notes are on the crystal's structure and ground state.", "The ground state's moments on plutonium are the spins alone, without the orbital moments that spin–orbit coupling brings. The real moments on plutonium, and their order, may be quite different, or they may vanish.", "The magnetic order is undecided, since the lowest states are too close to rank with confidence."]}, "run_times": {"this_property": ["HSE06 single point with band energies, 2 runs (12 atoms, 3×3×3 k-mesh, bands at 9 k-points, spin-polarised): 17 to 28 min each on 16 vCPUs (Intel Xeon).", "PBEsol+U single point, 2 runs (12 atoms, 8 k-points, spin-polarised): 13 to 28 s each on 4 vCPUs (Intel Xeon).", "PBEsol+U search for the lowest filling of the orbitals (12 atoms, 8 k-points, spin-polarised, light settings): 1.9 min on 4 vCPUs (Intel Xeon).", "r²SCAN+rVV10 single point with independent-particle optics, 2 runs (12 atoms, 96 k-points, spin-polarised): 2.3 min (1 k-point for the optics, 57 empty bands) and 22 min (108 empty bands, k·p interpolation between the k-points) on 16 vCPUs (Intel Xeon).", "Together these used 19 vCPU-hours."]}}